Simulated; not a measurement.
{"title": "A matched pair for the selective deposition of HfO₂: HfCp₂Me₂, with EtOH as the inhibitor, on W(110) and on Si₃N₄", "precursor": "HfCp₂Me₂ [bis(cyclopentadienyl)dimethylhafnium]", "inhibitor": "EtOH [ethanol]", "co-reactant": "H₂O [water]", "series": ["Selective deposition: each precursor, after EtOH [ethanol], on two surfaces. The first is bare W(110), and the second is amorphous Si₃N₄ with 4.3 NH₂ and 4.3 NH per nm²", "Selective deposition: HfCp₂Me₂ [bis(cyclopentadienyl)dimethylhafnium], after each inhibitor, on two surfaces. The first is bare W(110), and the second is amorphous Si₃N₄ with 4.3 NH₂ and 4.3 NH per nm²"], "method": "Plane-wave PAW DFT, on periodic slabs. Learned potentials quenched any glass and proposed the poses and paths, and r²SCAN+rVV10 refined the lowest, so it gives the structures, bond lengths and charges. The other functionals' energies are single points on those structures, with hybrids only where the slab has a gap. A lower pose or path may exist, and only a few sorts of first reaction were searched. On a layer those were up to three sorts at what is left of the surface, and one attack on the inhibitor.", "known_errors": "Such calculations failed our test of whether they predict a measured selectivity. A kinetic rule, which we fixed beforehand, turned their energies into a call of growth on one surface, on the other, or with no selectivity. It was right for 22 of 50 published cases (44%), where always saying “no selectivity” is right for 25. Of the 25 selective cases it got 6 and had 3 backwards, and it called 9 of the other 25 selective. Where all the functionals agreed it was right for 19 of 38. On 24 further cases it got 11, as does that same guess. This tests the slabs, the energies and that rule together, and says nothing of any one energy's accuracy. The simpler comparisons of rates that are given here weren't tested themselves, and neither they nor the methods' agreement should be read as a forecast of whether or where a film grows. Each surface is one small, ideal patch, which is taken to stay as it is. A rate is that of the most reactive site that was found, however scarce, so a face with few such sites can seem as reactive as one with many. Steps, grain boundaries, dirt, later reactions, the precursor's decomposition in the gas and the growth of nuclei are left out, so a ratio of first steps' rates isn't a film's selectivity. This method's transition states missed our check against measurements: r²SCAN+rVV10 put 18 of 19, mostly of small molecules on silicon and metals, lower against the gas than experiments do, and was off by 0.38 eV on average (76% of their mean size, or 3.7 decades in a rate at 250 °C), and rev-vdW-DF2 by 0.30 eV (59%). A second check judged r²SCAN+rVV10's mean errors by pass marks that we fixed beforehand. Its measurements are mostly of small molecules, and its desorptions mostly of weakly bound ones, near 200 K. The 55 free-energy barriers to desorption from metals were 22% off, mostly too high, which passes, but is no better than guessing one value for all (rev-vdW-DF2 was 30% off, mostly too low, and misses). Without Au and Ag r²SCAN+rVV10's error is 32%, which would miss. The 31 on bare oxides and graphite were 18% off, which passes (rev-vdW-DF2 was 29% off, and misses). The 20 prefactors of desorption were 1.5 decades off, mostly too high, which only just passes, but is no better than guessing one value for all. The 16 free-energy barriers to a first reaction on metals were 26% off, mostly too low, which misses (rev-vdW-DF2 was 26% off, mostly too low, and misses). The 14 free-energy barriers to a layer's decomposition on metals were 51% off, mostly too high, which misses, and is no better than guessing one value for all (rev-vdW-DF2 was 50% off, and misses). The worst was four times too high, in a perfect layer that left its fragments no free site, and 3 more layers gave no value. The 10 chances that a precursor reacts at a collision were 4.2 decades off, too high in 8, which misses, and is no better than guessing one value for all (rev-vdW-DF2 was 4.0 decades off, too high in 8, and misses). About half of those references are our estimates from the dose that saturates a face, whereas the calculation is for its best site. The 12 chances that H₂ or CH₄ reacts at a collision with a metal were 1.6 decades off, too high in 12, which passes (rev-vdW-DF2 was 1.0 decades off, too high in 10, and passes). The 43 full layers' densities were 27% off, which misses. On metals the outcome was right for 42 of 43 molecules that react on heating, and 18 of 27 that leave whole, which misses. Another 5 of its slowest cases hadn't ended. No rate was checked for a precursor of Mo, Ru or Hf, on a native oxide, or for any precursor on a layer. The Si₃N₄ slab isn't in its lowest form. The values here count from the slab as it was prepared, unless they say otherwise.", "definitions": "Energies are electronic ones, in eV, with no zero-point term. A binding energy, a top and a reaction energy count from the surface and the molecule apart, and are negative where they lie lower. A reaction's top is its highest saddle, or what stands in for one, and its products may lie higher still. Its barrier is that top above the whole molecule's bound state, as it's given. No barrier was searched between that state and the gas or a path's start, so the desorption barrier is taken as the binding's size. A reaction's values are those of the site where its path was followed, and its product may lie lower at another. A table of the fastest reaction's rates takes each method's own fastest at each temperature. But on a layer each reaction's way in from the gas was followed too, and gives the top where it's the harder step. A layer's loss counts from the intact layer, with any co-reactant apart. It's that of one of the better-held molecules, so a weaker one may go sooner, and the last ones later. A method that has no value for it is given r²SCAN+rVV10's in the fates. Those and the uptakes are a freshly dosed layer's, before any co-reactant. A star marks what is bound to the surface, and ·H a molecule or ligand that has taken up a hydrogen.", "rates": {"about": "Rates are by transition-state theory, from each named method's energies on r²SCAN+rVV10's structures, with a value for each temperature. The spread is the range of the methods' logarithms. rev-vdW-DF2 and optB88-vdW are close kin, so their agreement shows little. Gases are ideal, with their translation, rigid rotation, symmetry number and spin. Calculated vibrations are r²SCAN+rVV10's harmonic ones, of the whole molecule and of the surface's light atoms that it engages. A small imaginary one counts as real, and any under 50 cm⁻¹ is raised to that. Estimated vibrations come from a rule of ours, which turns a gas's rigid motions into soft vibrations and is fitted to calculated ones, so their prefactors are only typical ones. On 919 calculated states, most of them outside that fit, it misses the free energy's thermal part by 12% on average (about 13-fold in a rate at 280 °C), and by far more with bulky ligands, so it's shifted to match a like calculated state where there is one. For a bulky precursor that is bonded or reacting on an insulator's layer, that shift instead comes from fits of ours to how tightly its structure is held, made on about 4,000 calculated states. With each face left out in turn, they miss those states' thermal part by 5% on average (about threefold in a rate at 250 °C). They're less sure in the most crowded states, and at a top that is no saddle. On a conductor's layer the same fits are used, and are less sure, since they were made on insulators. They're corrected there by half of their mean miss on the clean face, for that precursor or else for others. Every site is taken to cover 0.2 nm², to match the calculated one, to ignore its neighbours and to trap each molecule that strikes it while it's empty. Desorption follows from that by detailed balance. “At once” marks a constant over kT/h, about 10¹³ s⁻¹, where this theory fails and no spread is given. A reaction's rate is how fast an unreacted site is converted for good, if that were its only reaction. A product can fall back until its by-product leaves, or until a further step uses it up, which is assumed to take a second. Only the time that a site spends unreacted is counted, so a rate can exceed that step's. A layer's group that leaves as a molecule counts as lost only once it's in the gas. An H atom that splits off an arriving molecule on a metal is assumed not to return. The rate includes the wait for a molecule, so it can't exceed the collisions, and methods that all reach that limit may still differ on the barrier. Tunnelling, other conformers and a weakly bound molecule's free gliding are left out, so the spread isn't the whole error. These are single steps on an ideal face, and not rates of growth.", "celsius": [150, 250, 350], "pressures_Pa": {"precursor": 10, "inhibitor": 100, "co-reactant": 100}}, "surfaces": {"W(110)": {"is": "bare W(110)", "work_function_eV": {"r²SCAN+rVV10": 4.99}}, "Si₃N₄": {"is": "amorphous Si₃N₄ with 4.3 NH₂ and 4.3 NH per nm²", "note": "This is one patch of 1.2 nm² of one glass, whose sites differ from each other and from other patches'. Its top has tetrahedra that share an edge, which may be unusually reactive.", "slab's_band_edges_from_the_vacuum_eV": {"r²SCAN+rVV10": {"highest_filled": -4.53, "lowest_empty": -0.76}, "HSE06-D3(BJ)": {"highest_filled": -5.15, "lowest_empty": -0.75}}}}, "precursor_on_the_clean_surfaces": {"Si₃N₄": {"cell": "1.16 nm², 105 atoms before the gas, 1×1 k-points and 510 eV", "whole_molecule": {"held_by": "no bond or hydrogen bond, going by distances", "shortest_distances_Å": {"its C to the face's H": 2.35}, "bader_charge_of_the_bound_molecule_e": 0.0, "binding_energy_eV": {"r²SCAN+rVV10": -0.86, "rev-vdW-DF2": -0.73, "optB88-vdW": -0.98, "HSE06-D3(BJ)": -0.98, "ωB97M-V": -0.98, "spread": "0.25 eV (29%)"}, "vibrations": "calculated", "desorption": {"log10_prefactor_per_second_at_250_C": 17.7, "log10_rate_constant_per_second": {"r²SCAN+rVV10": [8.7, 10.4, 11.6], "rev-vdW-DF2": [10.3, 11.7, 12.7], "optB88-vdW": [7.3, 9.3, 10.6], "HSE06-D3(BJ)": [7.3, 9.3, 10.6], "ωB97M-V": [7.4, 9.4, 10.7], "spread": [3.0, 2.1]}}}, "fastest_reaction_by_r²SCAN+rVV10_at_250_C": {"equation": "N–H* + HfCp₂Me₂ → N–Hf(C₅H₅)₂Me* + CH₄", "sort": "exchange of its Me with the face's N–H", "lengths_at_its_top_Å": {"N–H, parting": 1.29, "Hf–C, parting": 2.62, "H–C, forming": 1.43, "Hf–N, forming": 2.3}, "reaction_energy_with_the_by_product_in_the_gas_eV": {"r²SCAN+rVV10": -1.81, "rev-vdW-DF2": -1.7, "optB88-vdW": -1.92, "HSE06-D3(BJ)": -1.97, "ωB97M-V": -1.87, "spread": "0.27 eV (15%)"}, "desorption_barrier_of_the_by_product_eV": {"r²SCAN+rVV10": 0.2, "rev-vdW-DF2": 0.18, "optB88-vdW": 0.26, "HSE06-D3(BJ)": 0.21, "ωB97M-V": 0.22, "spread": "0.08 eV (40%)"}, "vibrations": "calculated", "log10_prefactor_per_second_at_250_C": 10.8}, "other_reactions": [{"equation": "N–H* + HfCp₂Me₂ → N–Hf(C₅H₅)Me₂* + CpH", "doubts": ["Its top is the highest structure on the lowest way through all that DFT's search calculated, and may be no true saddle."], "r²SCAN+rVV10": {"reaction_energy_with_the_by_product_in_the_gas_eV": 0.52, "the_same_with_the_product_settled_to_a_lower_form_which_the_rates_do_not_use_eV": 0.32}}]}}, "inhibitor_on_the_clean_surfaces": {"W(110)": {"whole_molecule": {"held_by": "1 bond between its O and the face's W", "shortest_distances_Å": {"its O to the face's W": 2.19}, "bader_charge_of_the_bound_molecule_e": 0.0, "binding_energy_eV": {"r²SCAN+rVV10": -1.14, "rev-vdW-DF2": -0.96, "optB88-vdW": -1.0, "spread": "0.18 eV (16%)"}, "vibrations": "calculated", "desorption": {"log10_prefactor_per_second_at_250_C": 16.3, "log10_rate_constant_per_second": {"r²SCAN+rVV10": [4.0, 6.3, 7.9], "rev-vdW-DF2": [6.1, 8.0, 9.4], "optB88-vdW": [5.6, 7.7, 9.1], "spread": [2.1, 1.7, 1.5]}}}, "fastest_reaction_by_r²SCAN+rVV10_at_250_C": {"equation": "EtOH → OEt* + H*, by O–H scission", "sort": "scission of its O–H bond", "lengths_at_its_top_Å": {"O–H, parting": 1.18}, "bader_charge_of_the_gas's_atoms_at_its_end_e": -1.14, "vibrations": "calculated", "log10_prefactor_per_second_at_250_C": 12.6}, "other_reactions": [{"equation": "EtOH → C₂H₅O* + H*, by C–H scission", "doubts": ["Some of these results are doubtful; see the notes after them."], "notes_on_the_results": {"doubts": ["Its reaction energy is that of a lower form of the product, to which no way was calculated."]}}]}, "Si₃N₄": {"cell": "1.16 nm², 105 atoms before the gas, 1×1 k-points and 540 eV", "whole_molecule": {"held_by": "1 hydrogen bond between its H and the face's N and 2 hydrogen bonds between its O and the face's H", "shortest_distances_Å": {"its H to the face's N": 1.91}, "bader_charge_of_the_bound_molecule_e": -0.04, "binding_energy_eV": {"r²SCAN+rVV10": -0.88, "rev-vdW-DF2": -0.81, "optB88-vdW": -0.9, "HSE06-D3(BJ)": -0.88, "ωB97M-V": -0.84, "spread": "0.09 eV (10%)"}, "vibrations": "calculated", "desorption": {"log10_prefactor_per_second_at_250_C": 16.6, "log10_rate_constant_per_second": {"r²SCAN+rVV10": [7.3, 9.1, 10.3], "rev-vdW-DF2": [8.1, 9.7, 10.8], "optB88-vdW": [7.1, 8.9, 10.1], "HSE06-D3(BJ)": [7.4, 9.1, 10.3], "ωB97M-V": [7.8, 9.5, 10.6], "spread": [1.0, 0.8, 0.7]}}}, "fastest_reaction_by_r²SCAN+rVV10_at_250_C": {"equation": "EtOH → OEt* + H*, by O–H scission, opening one of the face's Si–N bonds", "doubts": ["Some of these results are doubtful; see the notes after them."], "sort": "scission of its O–H bond", "lengths_at_its_top_Å": {"O–H, parting": 1.87, "N–Si, parting": 1.9, "H–N, forming": 1.02, "O–Si, forming": 2.41}, "bader_charge_of_the_gas's_atoms_at_its_end_e": -0.49, "vibrations": "calculated", "log10_prefactor_per_second_at_250_C": 11.8, "notes_on_the_results": {"doubts": ["Its reaction energy is that of a lower form of the product, to which no way was calculated."]}}, "other_reactions": [{"equation": "NH₂* + EtOH → OEt* + NH₃", "r²SCAN+rVV10": {"reaction_energy_with_the_by_product_in_the_gas_eV": -0.73}}]}}, "inhibitor_layers": {"W(110)": {"form": "a layer of C₂H₅O from EtOH, held by O–W bonds (EtOH → C₂H₅O* + ½ H₂)", "molecules_in_the_cell": 10, "molecules_per_nm2": 6.7, "height_Å": 4.8, "bonds_to_the_face": {"O–W": {"for_each_molecule": 2.0, "mean_Å": 2.15}}, "share_of_the_face_hidden_from_above": 0.98, "widest_opening_from_above_Å": 0.6, "widest_opening_with_one_missing_Å": 1.3, "energy_of_adding_the_first_eV": {"r²SCAN+rVV10": -1.84, "rev-vdW-DF2": -1.68, "optB88-vdW": -1.75, "spread": "0.16 eV (9%)"}, "loss_by_heat": {"equation": "C₂H₅O* → C₂H₅* + O*", "doubts": ["Some of these results are doubtful; see the notes after them."], "vibrations": "calculated and estimated", "log10_rate_of_crossing_its_top_per_molecule_per_second": {"r²SCAN+rVV10": [4.7, 6.3, 7.5], "rev-vdW-DF2": [4.4, 6.1, 7.3], "optB88-vdW": [4.2, 6.0, 7.2], "spread": [0.5, 0.3, 0.3]}, "notes_on_the_results": {"doubts": ["In C₂H₅O* → C₂H₅* + O* nothing was followed to the gas. Its products lie where the path ended, which may be far above their lowest places. So the molecule may decompose nearly as fast as it crosses that top.", "A path with a saddle 0.19 eV lower was passed over, for its poorer product or its other stages.", "The layer is crowded, in that its weakest molecule gains 1.1 eV less than a lone one in r²SCAN+rVV10. Any one molecule's loss can relieve that, so a fast loss may only thin the layer."]}}, "loss_by_H₂O": {"equation": "C₂H₅O* + H₂O → EtOH + OH*", "doubts": ["Some of these results are doubtful; see the notes after them."], "reaction_energy_with_the_by_product_in_the_gas_eV": {"r²SCAN+rVV10": -0.55, "rev-vdW-DF2": -0.47, "optB88-vdW": -0.39, "spread": "0.16 eV (29%)"}, "vibrations": "calculated", "log10_rate_per_molecule_per_second": {"r²SCAN+rVV10": [5.8, 5.6, 5.3], "rev-vdW-DF2": [5.2, 4.6, 4.0], "optB88-vdW": [5.4, 4.7, 4.2], "spread": [0.6, 1.0, 1.3]}, "notes_on_the_results": {"doubts": ["This is of H₂O's binding. The face has rearranged under the bound molecule, in that 1 of its W–O bonds parted. The binding includes that, and no barrier to it was searched for.", "The layer is crowded, in that its weakest molecule gains 1.1 eV less than a lone one in r²SCAN+rVV10. Any one molecule's loss can relieve that, so a fast loss may only thin the layer."]}}}, "Si₃N₄": {"form": "a layer of C₂H₅O and H from EtOH, held by O–Si bonds, in which each molecule has opened one of the face's own bonds (EtOH → C₂H₅O* + H*)", "doubts": ["Some of these results are doubtful; see the notes after them."], "molecules_in_the_cell": 2, "molecules_per_nm2": 1.7, "height_Å": 3.8, "bonds_to_the_face": {"O–Si": {"for_each_molecule": 1.0, "mean_Å": 1.65}}, "share_of_the_face_hidden_from_above": 0.34, "widest_opening_from_above_Å": 6.7, "widest_opening_with_one_missing_Å": 8.9, "face's_protons_left_in_the_cell": {"N–H": 17}, "energy_of_adding_the_first_eV": {"r²SCAN+rVV10": -1.98, "rev-vdW-DF2": -1.71, "optB88-vdW": -1.88, "HSE06-D3(BJ)": -1.9, "ωB97M-V": -1.98, "spread": "0.27 eV (14%)"}, "notes_on_the_results": {"doubts": ["By r²SCAN+rVV10 this form wouldn't be taken up in 100 s at 100 Pa and then stay for a second, between 100 and 300 °C, so the layer may not form.", "The layer that we call full hides 34% of the face, not counting the face's own groups, and has an opening 6.7 Å wide. One more molecule can be added, and only our criterion on its energy stops the layer there."]}}}, "precursor_on_a_full_layer": {"W(110)": {"note": "These take the layer as given, though r²SCAN+rVV10 doesn't show it to stay at 150 or 250 or 350 °C.", "cell": "1.48 nm², with 164 atoms in the slab and its layer, 2×2 k-points and a cutoff of 540 eV", "not_searched": ["The clean face's reaction HfCp₂Me₂ → C₁₂H₁₅Hf* + H*, by C–H scission wasn't searched here."], "whole_molecule": {"held_by": "no bond or hydrogen bond, going by distances", "shortest_distances_Å": {"its H to an inhibitor's H": 2.14}, "height_of_its_Hf_above_the_undisturbed_layer's_highest_heavy_atom_Å": 3.5, "bader_charge_of_the_bound_molecule_e": 0.0, "binding_energy_eV": {"r²SCAN+rVV10": -0.61, "rev-vdW-DF2": -0.54, "optB88-vdW": -0.78, "spread": "0.24 eV (39%)"}, "vibrations": "estimated", "desorption": {"log10_prefactor_per_second_at_250_C": 17.8, "log10_rate_constant_per_second": {"r²SCAN+rVV10": [11.8, 13.0, "at once"], "rev-vdW-DF2": [12.7, "at once", "at once"], "optB88-vdW": [9.9, 11.4, 12.4], "spread": [2.8, null, null]}}}, "other_reactions": [{"equation": "HfCp₂Me₂ → Hf(C₅H₅)₂Me* + Me*", "doubts": ["Some of these results are doubtful; see the notes after them."], "notes_on_the_results": {"doubts": ["Its product has a HfC₁₁H₁₃ with no bond to the face or the layer. Whether that would stay wasn't calculated.", "The search moved inhibitors by up to 2.6 Å across the face, and the energies include that. No barrier to those moves was calculated, so the layer may block more than this shows.", "The single point of the reaction's top lies 0.07 eV below the run that made its structure, so the two are probably in different electronic states."]}}]}, "Si₃N₄": "It wasn't calculated, since this layer isn't shown to stay at any of these temperatures, by any of the methods."}, "precursor_on_a_layer_with_one_molecule_missing": {"W(110)": {"note": "These take the layer as given, though r²SCAN+rVV10 doesn't show it to stay at 150 or 250 or 350 °C.", "cell": "1.48 nm², with 156 atoms in the slab and its layer, 2×2 k-points and a cutoff of 540 eV", "not_searched": ["The clean face's reaction HfCp₂Me₂ → C₁₂H₁₅Hf* + H*, by C–H scission wasn't searched here."], "whole_molecule": {"held_by": "no bond or hydrogen bond, going by distances", "shortest_distances_Å": {"its Hf to an inhibitor's H": 3.27}, "height_of_its_Hf_above_the_undisturbed_layer's_highest_heavy_atom_Å": 3.2, "bader_charge_of_the_bound_molecule_e": 0.01, "binding_energy_eV": {"r²SCAN+rVV10": -0.7, "rev-vdW-DF2": -0.56, "optB88-vdW": -0.8, "spread": "0.24 eV (34%)"}, "vibrations": "estimated", "desorption": {"log10_prefactor_per_second_at_250_C": 17.8, "log10_rate_constant_per_second": {"r²SCAN+rVV10": [10.8, 12.1, 13.0], "rev-vdW-DF2": [12.4, "at once", "at once"], "optB88-vdW": [9.6, 11.2, 12.2], "spread": [2.8, null, null]}}}, "other_reactions": [{"equation": "HfCp₂Me₂ → Hf(C₅H₅)₂Me* + Me*", "doubts": ["Some of these results are doubtful; see the notes after them."], "notes_on_the_results": {"doubts": ["Its saddle wasn't followed down to the reactants and the products.", "Its product has a HfC₁₁H₁₃ with no bond to the face or the layer. Whether that would stay wasn't calculated.", "The search met a form of the layer that lies 0.21 eV below the one that it was given, and its energies count from that."]}}], "notes_on_the_results": {"doubts": ["The search met a form of the layer that lies 0.21 eV below the one that it was given, and its energies count from that."]}}, "Si₃N₄": "It wasn't calculated, since this layer isn't shown to stay at any of these temperatures, by any of the methods."}, "comparison": {"about": "These are calculated steps on ideal slabs, and no forecast of whether or where a film grows, even where the methods agree. A rule that we built on such steps called 22 of 50 published cases of selective deposition rightly (44%), where always saying “no selectivity” gets 25. What follows comes from the same states as the rates above. The precursor's uptake is how often an empty site gains it for at least a second. Where the bound molecule stays that long, every collision is assumed to count, less any that a calculated saddle before that state turns back. Otherwise it's the collisions times the chance of its likeliest reaction that leaves its central atom there. It has a range where a product can fall back or carry that atom off, or where the whole molecule, if it ignored its neighbours, would fill most sites but leaves within a second, as the further step that uses that state up takes a second or no time. Where r²SCAN+rVV10 has a by-product leave within that second, its calculated exit is the further step, and gives no range. By our own criterion the inhibitor stays where a lone molecule takes the layer's form within 100 s at 100 Pa, and then can't return to the gas within a second. A form that loses an H to a metal, or an acidic one to a bare metallic nitride's N or a metal's adsorbed O (whose hop to the metal is assumed), stays instead unless it's over 0.2 eV uphill in free energy, with that H adsorbed or gone as H₂ at 0.1 Pa, and always where we lack the H's energy. The layer is then taken to be complete, unless heat removes one of its molecules, or takes one over the top of a scission on a metal (other than a β hydrogen's), within a second, which may only thin it, and the precursor then has no rate. Nor has it where a form that wouldn't last crosses such a top, or loses one of two fragments other than H, sooner than it returns to the gas. Otherwise, where no form stays the surface is taken to be clean, though a few molecules may still break there, and where only another form does, whose layer wasn't calculated, the precursor has no rate. A layer is full by our own cut-off on what a further molecule gains, and a missing molecule's site is as it was before the inhibitor came. Further bonds, cross-links and reactions of a molecule's leftover ligands are left out, and only a few sorts of loss were searched. A form that has given off a by-product is assumed not to return, though on a hydroxylated oxide it might, by taking a neighbouring OH's proton.", "the_inhibitor's_fate": {"W(110)": {"r²SCAN+rVV10": ["thins or decomposes", "thins or decomposes", "thins or decomposes"], "rev-vdW-DF2": ["thins or decomposes", "thins or decomposes", "thins or decomposes"], "optB88-vdW": ["thins or decomposes", "thins or decomposes", "thins or decomposes"]}, "Si₃N₄": {"r²SCAN+rVV10": ["doesn't stay by the paths that were found", "doesn't stay by the paths that were found", "doesn't stay by the paths that were found"], "rev-vdW-DF2": ["doesn't stay by the paths that were found", "doesn't stay by the paths that were found", "doesn't stay by the paths that were found"], "optB88-vdW": ["doesn't stay by the paths that were found", "doesn't stay by the paths that were found", "doesn't stay by the paths that were found"], "HSE06-D3(BJ)": ["doesn't stay by the paths that were found", "doesn't stay by the paths that were found", "doesn't stay by the paths that were found"], "ωB97M-V": ["doesn't stay by the paths that were found", "doesn't stay by the paths that were found", "doesn't stay by the paths that were found"]}}, "log10_of_the_precursor's_uptake_on_W(110)_over_that_on_Si₃N₄": {"without the inhibitor": {"r²SCAN+rVV10": [8.1, 7.9, 7.7], "rev-vdW-DF2": [9.5, 9.0, 8.7], "optB88-vdW": [7.0, 7.0, 7.0], "spread": [2.5, 2.0, 1.7]}}, "at_250_C": {"the inhibitor": "By r²SCAN+rVV10, on W(110) the inhibitor thins or decomposes, and on Si₃N₄ it doesn't stay by the paths that were found. On W(110) heat breaks up a better-held molecule of the layer in very roughly 10^-6 s (C₂H₅O* → C₂H₅* + O*, -1.4 eV), though its fragments may rejoin. What that leaves can differ from the calculated gap. On W(110) H₂O removes a better-held molecule of the layer in about 10^-6 s (C₂H₅O* + H₂O → EtOH + OH*, -0.5 eV), which may only thin it, as it's crowded. What that leaves can differ from the calculated gap. On Si₃N₄ the inhibitor would react in about 10^3.8 s, so a longer dose or a slightly lower barrier would leave some of it. ", "without the inhibitor": "By r²SCAN+rVV10, on W(110) the precursor binds by 4.4 eV and stays, and is assumed to be taken up at every collision, which is an upper limit, as any barrier on its way in is left out. On W(110) its bound state already has a bond far longer than in the gas, and so is partly reacted. On Si₃N₄ the precursor is taken up by reacting (N–H* + HfCp₂Me₂ → N–Hf(C₅H₅)₂Me* + CH₄), at about 10^-4 s⁻¹. Its calculated uptake is at least tenfold faster on W(110) by all 3 methods."}}, "run_times": {"about": "Measured hours of all the calculations that this pair draws on, most of which other records share. A card is a GPU.", "programs": ["dft", "dft", "PET-MAD-S 1.6.0", "simple-dftd3 1.7"], "r²SCAN+rVV10": {"core_hours": 2065.75, "card_hours": 0.45}, "rev-vdW-DF2": {"core_hours": 198.35}, "optB88-vdW": {"core_hours": 199.44}, "HSE06-D3(BJ)": {"core_hours": 1.84, "card_hours": 0.13}, "ωB97M-V": {"core_hours": 4.53, "card_hours": 0.26}, "searches, and other runs": {"core_hours": 691.4, "card_hours": 0.27}}}